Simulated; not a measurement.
{"formula": "BiGaO4", "space_group": "Cmmm", "property": "relaxed structure and formation energy", "method": {"name": "r²SCAN", "program": "dft", "known_error": "On oxides and halides in our tests, it missed measured formation enthalpies by 0.07 eV per atom and volumes by 1% on average. Its competing phases and elements may have used one too. Put on one zero, their energies agreed within 0.13 meV per atom in nine of ten, but about one magnetic run in fifty ended in another state."}, "notes": ["A learned potential took the relaxation's first steps, and DFT finished it. No distortion of lower symmetry was looked for, except any that an order of spins or orbitals brings, so the crystal may be unstable against one.", "The values with spin–orbit coupling rest on a further run, with no atom moved. All the others leave it out. In our tests on four compounds of Pb, formation energies lay 0.12 eV per atom below measured enthalpies on average without the coupling, and 0.03 below with it.", "The hull is built from a list of measured and predicted phases of these elements, in the same method. Most of those were relaxed by a learned potential and then loosely by DFT, which in a few left the potential's cell as it was.", "Without spin–orbit coupling, which lowers free atoms of Tl, Pb, Bi and Po, the cohesive energy is too high.", "A label such as O1 counts that element's sites, in the structure's order.", "The formation energy is relative to rhombohedral Bi, α-Ga and O₂ molecules.", "Our list of phases has no other structure of this formula, so none was compared."], "caution": "Some of these results are doubtful; see the notes after them.", "structure": {"cell": {"a": 6.554, "b": 6.686, "c": 3.218}, "sites": [["Bi", "2a", 0, 0, 0], ["Ga", "2c", 0.5, 0, 0.5], ["O", "4g", 0.3156, 0, 0], ["O", "4j", 0, 0.2053, 0.5]], "relaxed_in": "r²SCAN", "before_relaxation": {"source": "a calculated one from the Alexandria database", "space_group": "Cmmm", "cell": {"a": 6.672, "b": 6.824, "c": 3.265}, "sites": [["Bi", "2a", 0, 0, 0], ["Ga", "2c", 0.5, 0, 0.5], ["O", "4g", 0.3179, 0, 0], ["O", "4j", 0, 0.2057, 0.5]]}}, "values": {"formation_energy_eV_per_atom": -1.349, "energy_above_hull_meV_per_atom": 80, "cohesive_energy_eV_per_atom": 4.1, "band_gap_eV": 0.0, "states_at_fermi_level_per_eV_per_atom": 0.008, "unenhanced_sommerfeld_coefficient_mJ_per_K2_per_mol_of_atoms": 0.019, "density_g_per_cm3": 8.07, "volume_Å3_per_atom": 11.75, "magnetic_order": "none", "formation_energy_with_spin_orbit_eV_per_atom": -1.271, "band_gap_with_spin_orbit_eV": 0.0, "states_at_fermi_level_with_spin_orbit_per_eV_per_atom": 0.008, "dimensions_of_bonding": 3, "is_polar": false, "nearest_neighbours_Å": {"Ga–O": 1.97, "Bi–O": 2.07}, "neighbours": {"Bi": "6 O (2 at 2.07 and 4 at 2.11 Å) [BiO₆ octahedron, angles 81 to 99°]", "Ga": "6 O (2 at 1.97 and 4 at 2.01 Å) [GaO₆ octahedron, angles 74 to 106°]", "O1": "2 Ga at 2.01 Å and 1 Bi at 2.07 Å", "O2": "1 Ga at 1.97 Å and 2 Bi at 2.11 Å"}, "shortest_distances_of_other_pairs_Å": {"Bi–Bi": 3.22, "Ga–Ga": 3.22, "Bi–Ga": 3.65}, "lowest_mixture_of_other_formulas": [{"formula": "Bi2Ga4O9", "space_group": "Pbam", "share_of_atoms": 0.625, "formation_energy_eV_per_atom": -1.841, "structure_is_from": "the Materials Project"}, {"formula": "BiO2", "space_group": "C2/c", "share_of_atoms": 0.25, "formation_energy_eV_per_atom": -1.1, "structure_is_from": "the Materials Project"}, {"formula": "O2", "space_group": "C2/m", "share_of_atoms": 0.125, "formation_energy_eV_per_atom": -0.028, "structure_is_from": "the Materials Project"}], "energy_above_that_mixture_meV_per_atom": 80}, "notes_on_the_results": {"notes": ["The states at the Fermi level are averaged over about 0.1 eV. The mesh of k-points doesn't resolve so few, so they and the Sommerfeld coefficient are only rough.", "Through its 6 O, Bi shares edges with 2 Bi, and corners with 8 Ga. Through its 6 O, Ga shares edges with 2 Ga, and corners with 8 Bi.", "The relaxed crystal is itself among the listed phases, one built by analogy with a form of GaSbO₄.", "No moments survive from a start with parallel spins.", "Any gap is under 0.05 eV, as the valence and conduction bands touch or nearly do. They are at most 0.01 eV apart.", "With spin–orbit coupling any gap is at most 0.02 eV.", "Its bands, in r²SCAN, touch or overlap only slightly, and that functional can close a real gap."]}, "run_times": {"relaxation_and_ground_state": ["The learned potential PET-MAD, first guess at the structure, which DFT may not use (6 atoms): 10 s on 4 vCPUs (Intel Xeon).", "r²SCAN single point, 4 runs (6 atoms): from 3 s (512 k-points) to 6 s (160 k-points, spin-polarised, light settings) on 4 vCPUs, summing to 20 s.", "r²SCAN relaxation (6 atoms, 252 k-points, 5 steps): 7 s on 4 vCPUs (Intel Xeon 6975P-C).", "r²SCAN single point with band energies, 4 runs (6 atoms, 300 k-points): from 6 s (bands at 19 k-points) to 9 s (bands at 275 k-points) on 4 vCPUs (AMD EPYC), summing to 29 s.", "r²SCAN single point with band energies (6 atoms, 300 k-points, bands at 1,550 k-points): 10 s on 16 vCPUs (AMD EPYC).", "r²SCAN single point with density of states (6 atoms, 250 k-points, 2,000-point k-mesh for the density of states): 12 s on 4 vCPUs (AMD EPYC).", "r²SCAN+SOC single point with density of states (6 atoms, 250 k-points, 2,000-point k-mesh for the density of states): 27 s on 16 vCPUs (AMD EPYC).", "r²SCAN+SOC single point with band energies (6 atoms, 250 k-points, bands at 12 k-points): 15 s on 4 vCPUs (AMD EPYC).", "Together these used 16 vCPU-minutes."]}}